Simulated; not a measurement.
{"formula": "WCoP2", "space_group": "P6_3/mmc", "property": "electron–phonon coupling and superconductivity", "method": {"name": "Harmonic phonons and their coupling to the electrons by linear response in PBEsol, with spin–orbit coupling, and then the isotropic Eliashberg equations, with an assumed μ* of 0.13, the conventional value (arXiv:cond-mat/9604124), which we take at the phonons' root mean square energy", "program": "dft", "known_error": "In our tests on 11 heavy superconductors it gave 0.4 to 3.4 times the measured transition temperatures, and typically 0.8 times."}, "notes": ["The mesh of phonons stands for a supercell 11 Å wide. The electrons' smearing of 0.4 eV, with which the phonons were calculated, can hide a weak charge-density wave. For the sums over the Fermi surface, the phonons and their coupling were interpolated onto a much denser mesh.", "Our own script gets the gap at 0 K, which is Δ and not 2Δ, from the isotropic transition by Mitrović's fit, the coherence length from that gap, and the penetration depth from λ and the plasma energy, as means over directions for a crystal without defects.", "It's in PBEsol since we don't run r²SCAN's linear response with spin–orbit coupling."], "caution": "Some of these results are doubtful; see the notes after them.", "values": {"electron_phonon_coupling_lambda": 0.45, "lambda_by_the_element_that_moves": {"W": 0.18, "Co": 0.12, "P": 0.15}, "three_lowest_branches_share_of_lambda_percent": 37, "most_strongly_coupled_share_of_the_zone_that_gives_half_of_lambda_percent": 39, "superconducting_temperature_K": 0.84, "superconducting_temperature_at_other_mu_star_K": {"0.10": 1.6, "0.16": 0.36}, "superconducting_temperature_anisotropic_K": 1.0, "superconducting_temperature_by_mcmillans_formula_K": 0.99, "superconducting_temperature_by_allen_and_dynes_formula_K": 1.0, "superconducting_gap_meV": 0.13, "gap_spread_percent": 64, "london_penetration_depth_nm": 54, "coherence_length_nm": 500, "sommerfeld_coefficient_with_phonon_enhancement_mJ_per_K2_per_mol_of_formula_units": 6.5, "states_of_both_spins_at_fermi_level_per_eV_per_atom": 0.48, "plasma_energy_eV": 4.4, "root_mean_square_fermi_speed_1e6_m_per_s": 0.45, "coupling_weighted_logarithmic_mean_phonon_energy_meV": 21, "coupling_weighted_root_mean_square_phonon_energy_meV": 28, "lambda_times_mean_square_phonon_energy_meV2": 340, "phonon_energy_below_which_half_of_lambda_lies_meV": 18, "highest_phonon_energy_meV": 55}, "structure": {"cell": {"a": 3.29, "c": 11.154}, "sites": [["W", "2b", 0, 0, 0.25], ["Co", "2a", 0, 0, 0], ["P", "4f", "1/3", "2/3", 0.1086]], "relaxed_in": "r²SCAN", "starting_structure": "a calculated one from the Open Quantum Materials Database"}, "ground_state": {"method": "r²SCAN", "program": "dft", "energy_above_hull_meV_per_atom": 0, "magnetic_order": "none"}, "notes_on_the_results": {"notes": ["The values aren't for the structure given, but for the one to which it relaxes again in PBEsol without spin–orbit coupling, where its volume is 1.6% smaller.", "The anisotropic transition temperature is from equations that let the gap vary over the Fermi surface, and follow the density of states away from the Fermi level. At a quarter of that temperature, the middle 90% of the states at the Fermi level have gaps of 0.10 to 0.20 meV, a spread of 64% of their mean.", "With an eighth of the points on the mesh for the Fermi surface, λ comes out within 1%, and the transition within 0.1 K. The full mesh's density of states is within 3% of the converged one. The phonons' own mesh wasn't refined. At q = (0, 0, 0.5) and q = (0.5, 0, 0.5) in the reciprocal axes of the cell that is given, where a distortion would double the primitive cell, the phonons are merely interpolated, so an instability there could be missed."]}, "run_times": {"this_property": ["PBEsol single point, 2 runs (8 atoms): 3 s (98 k-points) and 15 s (1,125 k-points) on 4 vCPUs.", "PBEsol relaxation (8 atoms, 484 k-points, 5 steps): 5 s on 4 vCPUs (AMD EPYC).", "PBEsol+SOC DFPT electron–phonon coupling with its ground state, Boltzmann resistivity and Eliashberg equations (8 atoms, 432 k-points, 16-point q-mesh, 8,192-point fine k- and q-mesh): 67 min on 60 vCPUs (Intel Xeon).", "Together these used 67 vCPU-hours."]}}